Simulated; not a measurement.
{"formula": "NbMn4Ir", "space_group": "F-43m", "property": "plasma frequency and Fermi velocity", "method": {"name": "r²SCAN", "program": "The DFT code and BoltzTraP2 26.3.1", "known_error": "In our tests on 28 metals, its plasma frequencies missed the measured ones by 13% in the median and were mostly too high, most of all in the magnets Fe and FeSn, at 1.7 and 2.6 times the measured."}, "notes": ["BoltzTraP2 interpolated the bands from 129 irreducible k-points. The sums over the Fermi surface are at 300 K, without spin–orbit coupling, averaged over magnetic domains. The plasma frequency is Drude's, unscreened. All electrons are taken to have one mean free path λ, which isn't calculated. Correlations that make electrons heavier are left out.", "These are the figures of the magnetic order that is given, and can change much with that order.", "The remaining notes are on the crystal's structure and ground state.", "r²SCAN can give a metal moments that are too large, or that the real one lacks, and can choose the wrong order."], "caution": "The crystal's structure or ground state is in some doubt; see the notes after the results.", "values": {"plasma_frequency_eV": 2.0, "rms_fermi_velocity_1e5_m_per_s": 2.02, "resistivity_times_mean_free_path_1e-16_ohm_m2": 26.6}, "structure": {"cell": {"a": 6.915}, "sites": [["Nb", "4a", 0, 0, 0], ["Mn", "16e", 0.6234, 0.6234, 0.6234], ["Ir", "4c", 0.25, 0.25, 0.25]], "relaxed_in": "r²SCAN", "starting_structure": "a calculated one from the Alexandria database"}, "ground_state": {"method": "r²SCAN", "program": "dft", "energy_above_hull_meV_per_atom": 181, "magnetic_order": "antiferromagnetic"}, "notes_on_the_results": {"notes": ["On their own k-mesh, these sums have 0.52 states per eV and atom at the Fermi level.", "The remaining notes are on the crystal's structure and ground state.", "In its magnetic order, a distortion strains the crystal by up to 1.4% and shifts atoms by up to 0.05 Å, which is averaged out in the structure that is given."]}, "run_times": {"this_property": ["r²SCAN single point with band energies, 3 runs (12 atoms, 512 k-points, spin-polarised): from 22 s (bands at 60 k-points) to 73 s (bands at 320 k-points) on 16 vCPUs (AMD EPYC), summing to 2.2 min.", "BoltzTraP2, band interpolation and Boltzmann transport, 2 runs (12 atoms, 12 bands): 4 s (60 irreducible k-points) and 5 s (129 irreducible k-points) on 4 vCPUs (AMD EPYC).", "Together these used 36 vCPU-minutes."]}}